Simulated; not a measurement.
{"formula": "SmBS3", "space_group": "Pna2_1", "property": "relaxed structure and formation energy", "method": {"name": "r²SCAN", "program": "our DFT code", "known_error": "On compounds of trivalent lanthanides with 4f in the core in our tests, it missed measured volumes by 1.5% and five formation enthalpies by 0.1 eV per atom on average. Its competing phases and elements may have used any of our builds. Put on one zero, their energies agreed within 0.13 meV per atom in nine of ten, but about one magnetic run in fifty ended in another state."}, "notes": ["A learned potential took the relaxation's first steps, and DFT finished it. No distortion of lower symmetry was looked for, except any that an order of spins or orbitals brings, so the crystal may be unstable against one.", "The hull is built from a list of measured and predicted phases of these elements, in the same method. Most of those were relaxed by a learned potential and then loosely by DFT, which in a few left the potential's cell as it was.", "A label such as S1 counts that element's sites, in the structure's order.", "Our list of phases has no other structure of this formula, so none was compared.", "Sm is calculated as trivalent, with its 4f electrons held in the core, so their moment and levels are left out. Its PAW file is pslibrary's, regenerated with an added f projector that was set by agreement with VASP.", "Holding 4f in the core leaves false steps in formation energy from one lanthanide to the next. The energy above the hull mostly cancels these steps. A frozen 4f shell overstates the lanthanides' contraction. In our r²SCAN tests against measured cells, insulators' volumes were typically 2% too large with Pr or Nd and 1 to 2% too small with Dy to Tm, against 0.5% too large with Y, La or Lu. Sm's empty 4f level may really lie below the conduction band, and narrow the gap.", "The gap in r²SCAN is usually too narrow, unless a real 4f level lies inside it."], "structure": {"cell": {"a": 7.389, "b": 6.078, "c": 8.854}, "sites": [["Sm", "4a", 0.1177, 0.0619, 0], ["B", "4a", 0.1435, 0.5998, 0.1697], ["S", "4a", 0.0043, 0.3867, 0.5082], ["S", "4a", 0.1741, 0.8318, 0.2976], ["S", "4a", 0.2061, 0.8655, 0.6988]], "relaxed_in": "r²SCAN", "before_relaxation": {"source": "a measured one from the Crystallography Open Database", "space_group": "Pna2_1", "cell": {"a": 7.366, "b": 6.027, "c": 8.8}, "sites": [["Sm", "4a", 0.1166, 0.0643, 0], ["B", "4a", 0.148, 0.599, 0.1587], ["S", "4a", 0.0008, 0.3928, 0.4896], ["S", "4a", 0.1769, 0.8339, 0.2929], ["S", "4a", 0.2046, 0.8576, 0.6984]]}}, "values": {"formation_energy_eV_per_atom": -1.459, "energy_above_hull_meV_per_atom": 0, "band_gap_eV": 2.7, "gap_is_direct": false, "least_direct_gap_eV": 2.76, "density_g_per_cm3": 4.3, "volume_Å3_per_atom": 19.88, "magnetic_order_without_4f_moments": "none", "dimensions_of_bonding": 3, "is_polar": true, "nearest_neighbours_Å": {"B–S": 1.8, "Sm–S": 2.86}, "neighbours": {"Sm": "9 S (8 at 2.86 to 3.01 and 1 at 3.47 Å)", "B": "3 S (1 at 1.80 and 2 at 1.82 Å)", "S1": "1 B at 1.80 Å and 3 Sm (1 at 2.87, 1 at 2.99 and 1 at 3.47 Å)", "S2": "1 B at 1.82 Å and 3 Sm (2 at 2.88 and 1 at 3.01 Å)", "S3": "1 B at 1.82 Å and 3 Sm (1 at 2.86, 1 at 2.99 and 1 at 3.00 Å)"}, "shortest_distances_of_other_pairs_Å": {"Sm–B": 3.19}, "lowest_mixture_of_other_formulas": [{"formula": "B2S3", "space_group": "Cm", "share_of_atoms": 0.5, "formation_energy_eV_per_atom": -0.5, "structure_is_from": "our own calculations"}, {"formula": "Sm2S3", "space_group": "Pnma", "share_of_atoms": 0.5, "formation_energy_eV_per_atom": -2.403, "structure_is_from": "the Materials Project"}], "energy_above_that_mixture_meV_per_atom": -7}, "measured": ["Measured at 298 K: a = 7.366 Å, b = 6.027 Å and c = 8.800 Å (Borna et al., Zeitschrift für Kristallographie - New Crystal Structures 225, 223, 2010; COD 8103048). The relaxed volume is 1.8% larger. In the measured cell, the relaxed fractional coordinates put every atom within 0.12 Å of its measured place.", "Measured: volume 19.53 Å³/atom (298 K, diffraction)."], "notes_on_the_results": {"notes": ["Through its 9 S, Sm shares faces with 2 Sm, edges with 2 Sm and 3 B, and corners with 8 Sm and 3 B. Through its 3 S, B shares edges with 3 Sm, and corners with 3 Sm.", "The formation energy is relative to rhombohedral Sm, α-rhombohedral B and orthorhombic S₈.", "The relaxed crystal is itself among the listed phases, one from the Materials Project, and the Materials Project or the COD lists a sample in its space group.", "No moments survive from a start with parallel spins.", "The band gap is indirect, from the zone-boundary point k = (0, 0.5, 0.5) to a point near k = (0.25, 0.25, 0). The least direct gap lies at the zone-boundary point k = (0, 0.5, 0.5). Here k is in the reciprocal axes of the conventional cell."]}, "run_times": {"relaxation_and_ground_state": ["Our DFT code, r²SCAN single point, 2 runs (20 atoms): 21 s (96 k-points) and 22 s (24 k-points, spin-polarised) on 4 vCPUs (AMD EPYC).", "Our DFT code, r²SCAN relaxation (20 atoms, 24 k-points, 6 steps): 26 s on 4 vCPUs (AMD EPYC).", "Our DFT code, r²SCAN single point with band energies, 2 runs (20 atoms, 24 k-points): 13 s (bands at 53 k-points) and 14 s (bands at 37 k-points) on 16 vCPUs (AMD EPYC).", "Our DFT code, r²SCAN single point with band energies, 2 runs (20 atoms, 24 k-points): 17 s (bands at 8 k-points) and 20 s (bands at 6 k-points) on 4 vCPUs (AMD EPYC).", "Together these used 14 vCPU-minutes."]}}